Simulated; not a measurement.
{"formula": "GaGeAsS", "space_group": "P3m1", "property": "Seebeck coefficient against doping and temperature", "of": {"carriers": "holes"}, "method": {"name": "Boltzmann equation at a constant relaxation time, on HSE06's bands with spin–orbit coupling, as our own script fitted them to its levels and r²SCAN's", "program": "The DFT code and BoltzTraP2 26.3.1", "known_error": "In our only tests with gaps over 1 eV in r²SCAN, on three oxides and TiCoSb, whose gaps reach 2.2 eV, it fell short of all 14 measured coefficients, typically by a third."}, "notes": ["BoltzTraP2 interpolated the bands from 365 k-points that symmetry leaves distinct, and misses further points near the edges by about 2 meV.", "Each mass is that of one parabolic band with as many holes and the same conductivity or Seebeck coefficient.", "The values without an axis are for grains of all orientations side by side.", "While one sign of carrier conducts, the coefficient depends on how the relaxation time changes with energy, and not on its length. The second set of values has scattering in proportion to the density of states, which in doped crystals missed measurements by more, nearly always falling short, and sometimes had the wrong sign.", "The highest power factor is sought among the dopings of 10¹⁷ to 10²¹ per cm³ that give the coefficient the carriers' own sign, and leave the Fermi level within 0.5 eV of the gap.", "Doping only moves the Fermi level in the static crystal's bands, which is crude at 10²¹ per cm³. Phonon drag and polarons are left out, and whether the crystal can be so doped or so heated isn't calculated.", "The remaining notes are on the crystal's structure and ground state.", "The gap in r²SCAN+rVV10 is typically 20 to 30% too narrow, by our tests."], "caution": "Some of these results are doubtful; see the notes after them.", "structure": {"cell": {"a": 3.701, "c": 7.781}, "sites": [["Ga", "1a", 0, 0, 0], ["Ge", "1a", 0, 0, 0.3117], ["As", "1b", "1/3", "2/3", 0.4587], ["S", "1c", "2/3", "1/3", 0.8719]], "relaxed_in": "r²SCAN+rVV10", "starting_structure": "a calculated one from the Alexandria database"}, "values": {"net_doping_per_cm3": [1e+18, 1e+19, 1e+20, 1e+21], "seebeck_coefficient_microvolt_per_K": {"300 K": [443, 250, 91, 26], "600 K": [534, 338, 155, 49], "900 K": [588, 391, 202, 74]}, "seebeck_coefficient_with_scattering_by_density_of_states_microvolt_per_K": {"300 K": [389, 200, 63, 2], "600 K": [484, 288, 114, 7], "900 K": [535, 338, 152, 18]}, "seebeck_coefficient_by_axis_microvolt_per_K": {"a": {"300 K": [455, 263, 104, 44], "600 K": [556, 360, 177, 78], "900 K": [622, 425, 237, 110]}, "c": {"300 K": [440, 248, 87, 15], "600 K": [528, 332, 148, 31], "900 K": [578, 381, 190, 50]}}, "conductivity_over_relaxation_time_1e18_per_ohm_m_s": {"300 K": [0.073, 0.72, 6.6, 48], "600 K": [0.067, 0.66, 6.3, 47], "900 K": [0.062, 0.62, 5.9, 46]}, "conductivity_over_relaxation_time_by_axis_1e18_per_ohm_m_s": {"a": {"300 K": [0.019, 0.19, 2.0, 27], "600 K": [0.02, 0.2, 2.1, 27], "900 K": [0.021, 0.21, 2.2, 27]}, "c": {"300 K": [0.18, 1.8, 16, 89], "600 K": [0.16, 1.6, 15, 87], "900 K": [0.14, 1.4, 13, 83]}}, "undoped_seebeck_coefficient_microvolt_per_K": {"900 K": -173}, "undoped_seebeck_coefficient_with_scattering_by_density_of_states_microvolt_per_K": {"900 K": 194}, "undoped_seebeck_coefficient_by_axis_microvolt_per_K": {"a": {"900 K": -689}, "c": {"900 K": 347}}, "undoped_conductivity_over_relaxation_time_1e18_per_ohm_m_s": {"900 K": 0.00093}, "undoped_conductivity_over_relaxation_time_by_axis_1e18_per_ohm_m_s": {"a": {"900 K": 0.0007}, "c": {"900 K": 0.0014}}, "undoped_carriers_of_each_sign_per_cm3": {"900 K": 6600000000000000.0}, "fermi_level_below_the_valence_band_top_eV": {"300 K": [-0.07, -0.01, 0.1, 0.44], "600 K": [-0.2, -0.08, 0.08, 0.43], "900 K": [-0.35, -0.16, 0.04, 0.42]}, "conductivity_mass_in_electron_masses": {"300 K": [0.38, 0.39, 0.43, 0.59], "600 K": [0.42, 0.42, 0.45, 0.6], "900 K": [0.45, 0.46, 0.48, 0.61]}, "seebeck_mass_in_electron_masses": {"300 K": [0.67, 0.68, 0.69, 0.86], "600 K": [0.69, 0.69, 0.69, 0.83], "900 K": [0.69, 0.7, 0.7, 0.85]}, "highest_power_factor_over_relaxation_time_1e10_W_per_m_K2_s": {"300 K": 6.0, "600 K": 15, "900 K": 26}, "doping_at_that_power_factor_per_cm3": {"300 K": 5e+19, "600 K": 1e+20, "900 K": 3e+20}, "seebeck_coefficient_at_that_power_factor_microvolt_per_K": {"300 K": 137, "600 K": 147, "900 K": 137}, "gap_of_these_bands_eV": 1.5}, "ground_state": {"method": "r²SCAN+rVV10", "program": "dft", "energy_above_hull_meV_per_atom": 42, "magnetic_order": "none"}, "notes_on_the_results": {"notes": ["The bands are r²SCAN's, corrected by a fit to HSE06's own levels at 62 k-points. Near the edges the fit misses a point that is left out of it by about 3 meV, on average.", "The bands have a gap of 1.50 eV, against a gap of 1.15 eV in r²SCAN with spin–orbit coupling.", "Within 0.3 eV of their top, the valence bands have maxima at a point near k = (0.03, 0, 0.5) (one valley, in one spin–orbit branch). Here k is in the reciprocal axes of the conventional cell. Valleys with a barrier of under 15 meV between them count as one. Where the coupling parts the spins, a valley that is named for a point may lie beside it.", "The undoped values hang on the gap, and the coefficient above all on the assumption that electrons and holes have the same relaxation time. At 900 K the two sets disagree even in its sign, so the bands alone don't settle it. At 900 K they hold only for a perfect crystal, since a real one's defects can outnumber so few carriers. At 300 and 600 K the gap is too wide for the sums to give them."]}, "run_times": {"this_property": ["r²SCAN single point, 2 runs (4 atoms): 5 s (108 k-points) and 8 s (500 k-points) on 4 vCPUs (AMD EPYC).", "r²SCAN single point with band energies, 3 runs (4 atoms, 108 k-points): from 6 s (bands at 8 k-points) to 8 s (bands at 15 k-points) on 4 vCPUs (AMD EPYC), summing to 22 s.", "r²SCAN+SOC single point with band energies, 3 runs (4 atoms, 108 k-points): from 8 s (bands at 14 k-points) to 22 s (bands at 58 k-points) on 4 vCPUs, summing to 39 s.", "r²SCAN+SOC single point with band energies, 2 runs (4 atoms, 108 k-points): 12 s (bands at 171 k-points) and 12 s (bands at 175 k-points) on 16 vCPUs (AMD EPYC).", "Gaussian-process model of a hybrid's correction to the bands, 3 runs: 1 to 2 s each on 4 vCPUs (AMD EPYC), summing to 4 s.", "HSE06+SOC single point with band energies, 2 runs (4 atoms, 72 k-points, light settings): 42 s (bands at 20 k-points) and 69 s (bands at 28 k-points) on 16 vCPUs (AMD EPYC).", "BoltzTraP2, band interpolation and Boltzmann transport (4 atoms, 12 bands, 365 irreducible k-points): 10 s on 4 vCPUs (AMD EPYC).", "BoltzTraP2, band interpolation and search for valleys (4 atoms, 12 bands, 365 irreducible k-points): 6 s on 4 vCPUs (AMD EPYC).", "Together these used 42 vCPU-minutes."]}}